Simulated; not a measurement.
{"formula": "Pt3O4", "space_group": "Pm-3n", "property": "phonon-limited electrical resistivity", "method": {"name": "An attempt at harmonic phonons and their coupling to the electrons by linear response in PBEsol, with spin–orbit coupling", "program": "dft", "known_error": "In our tests on 16 heavy metals it gave 0.6 to 1.3 times the measured resistivities, and typically 0.85 times."}, "notes": ["The second relaxation has no spin–orbit coupling.", "It's in PBEsol since the DFT code's linear response in r²SCAN doesn't take spin–orbit coupling."], "values": {"resistivity_300K_microohm_cm": null}, "structure": {"cell": {"a": 5.594}, "sites": [["Pt", "6c", 0.25, 0, 0.5], ["O", "8e", 0.25, 0.25, 0.25]], "relaxed_in": "r²SCAN", "starting_structure": "a measured one from the Crystallography Open Database"}, "ground_state": {"method": "r²SCAN", "program": "dft", "energy_above_hull_meV_per_atom": 0, "magnetic_order": "none"}, "notes_on_the_results": {"notes": ["No value is given. In PBEsol it has an imaginary harmonic phonon, of 8.9i meV at Γ. The crystal may distort, or be held by its atoms' own motion, or the functional may be wrong. In that phonon, O has 100% of the atoms' mean square displacement. Of the mean square motion between O and its nearest neighbours (Pt), nearly all is across the bonds. The run stops at the first phonon past about 2.5i meV, so any that it hadn't reached may be more strongly imaginary. For the linear response, the crystal was first relaxed again in PBEsol, where its volume is 1.1% smaller."]}, "run_times": {"this_property": ["PBEsol single point, 2 runs (14 atoms): 5 s (54 k-points) and 10 s (500 k-points) on 4 vCPUs (AMD EPYC).", "PBEsol relaxation (14 atoms, 256 k-points, 5 steps): 14 s on 4 vCPUs (AMD EPYC).", "PBEsol+SOC DFPT electron–phonon coupling with its ground state, Boltzmann resistivity and Eliashberg equations, stopped early after an imaginary phonon (14 atoms, 6×6×6 k-mesh, 2×2×2 q-mesh): 2.6 min on 60 vCPUs (Intel Xeon).", "Together these used 2.6 vCPU-hours."]}}